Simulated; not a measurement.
{"material": "amorphous Al₂Zr₂O₇ on monolayer MoTe₂", "family": "amorphous insulators on monolayer channels", "design": {"channel": "MoTe2", "host": "Zr", "guest": "Al", "share": 0.5, "nitrogen": 0}, "what": "one periodic stack of amorphous Al₂Zr₂O₇ and monolayer MoTe₂, with two interfaces", "formula": "Al28Mo12Zr28H8O102Te24", "method": "A stack is periodic, with one perfect trigonal prismatic sheet of 12 formula units between the two faces of a film of the insulator. The film was melted and quenched alone by the learned potential PET-MAD, with every mass set to 25 u, and four hydrogens on each face, which extra anions balance (two H₂O in an oxide). Restraints kept it within 21 Å, the anions apart, and each hydrogen on an anion near its face. That potential, with D3's dispersion, laid the sheet on the film and set the stack's height. Then r²SCAN+rVV10 relaxed its atoms for up to about eight steps at Γ, and r²SCAN at one other k-point lined up the sheet and the film's middle by the potentials at their atoms. The insulator's edges are medians over 6 cells of the glass alone, which PET-MAD quenched and r²SCAN relaxed. They are from PBE0 with 1/ε∞ of exact exchange, in one snapshot of PET-MAD's zero-point and 300 K vibrations. The sheet is cut from the 2H crystal, as r²SCAN+rVV10 relaxes that. Its edges are the free sheet's in HSE06, each moved as spin–orbit coupling moves r²SCAN's. The code is our DFT code, but for the crystal, the spin–orbit shifts and the glass's ε∞, which are VASP's.", "check_against_measurements": {"summary": "This method failed its check, against 20 barriers for holes by photoemission on MoS₂ and WS₂ of one or more layers. A change of insulator was 1.31 eV off (root mean square), where 0.5 was allowed and predicting no change gives 1.28. The values were 1.0 eV off, and the worst, one each of TiO₂ and ZnO, 2.5 eV. Three changes of channel on silica were 0.95 eV off, against 0.57. Six conduction edges by internal photoemission were from 0.4 eV too low to 1.4 eV too high. These figures are from before hydrogen was tethered to the anions in the melt. The channel's gap, which the barrier for electrons subtracts, is unchecked, as are the density, the permittivity and the bonds.", "properties": {}}, "caveats": ["The barriers rest on the dipoles of the film's faces, which the potential and the assumed amount of hydrogen set, and the standard errors leave that out. The potential feels no long-range field, and nothing keeps a film unpolarised. So a stack's barriers are for the film's middle, between faces whose own can differ by 2 eV. An insulator that is grown on a sheet may meet it quite differently, and its screening of the sheet's gap isn't included.", "A stack has a gap if r²SCAN gives it over 0.3 eV at its one k-point. The others are averaged in, and the mean is unsound if they are the majority.", "By our own rule, a cell is partly crystallised if its cations' strongest Bragg peak is over half a perfect crystal's. Glassy ones have 0.15 to 0.4 of it, and some lie between.", "The hybrid's gaps of these glasses can miss those of real films by about 2 eV either way. Silica's is 9.9 eV against a measured 8.9 (Afanas'ev and Stesmans, 2000).", "The quick quench leaves defects in some films, such as molecules of water, or silicon with under four anions."], "this_stack": {"electron_barrier_ev": 1.411, "hole_barrier_ev": 3.549, "r2scan_gap_at_one_k_point_ev": 1.507}, "mean_of_all_stacks": {"electron_barrier_ev": 1.435, "hole_barrier_ev": 3.525, "percent_with_a_gap": 100.0}, "partly_crystallised": false, "strongest_bragg_peak_of_the_cations": 0.173, "closest_pair_across_without_hydrogen": {"atoms": "Te–O", "angstrom": 3.09}, "hydrogens_on_no_anion": 0, "quench_ps": 14.4, "structure_from_learned_potential": {"lattice_angstrom": [[12.271, 0.0, 0.0], [-6.135, 10.627, 0.0], [0.0, 0.0, 27.441]], "sites_fractional": [["Mo", 0.1484, 0.6607, 0.0675], ["Te", 0.8151, 0.327, 0.0029], ["Te", 0.816, 0.3263, 0.1331], ["Mo", 0.3152, 0.9937, 0.0678], ["Te", 0.9812, 0.6605, 0.0023], ["Te", 0.9829, 0.661, 0.1339], ["Mo", 0.1481, 0.1604, 0.068], ["Te", 0.8152, 0.8283, 0.0022], ["Te", 0.8153, 0.8278, 0.1334], ["Mo", 0.3164, 0.495, 0.0675], ["Te", 0.9821, 0.1603, 0.0024], ["Te", 0.9816, 0.1605, 0.1339], ["Mo", 0.4786, 0.8245, 0.0664], ["Te", 0.1489, 0.4936, 0.0022], ["Te", 0.1495, 0.4944, 0.1332], ["Mo", 0.4819, 0.3272, 0.068], ["Te", 0.1483, 0.9939, 0.0024], ["Te", 0.1486, 0.9939, 0.1333], ["Mo", 0.6486, 0.662, 0.0676], ["Te", 0.3154, 0.327, 0.0024], ["Te", 0.315, 0.3276, 0.1331], ["Mo", 0.8159, 0.9943, 0.0681], ["Te", 0.4824, 0.6601, 0.001], ["Te", 0.4817, 0.6619, 0.133], ["Mo", 0.6474, 0.161, 0.0684], ["Te", 0.3137, 0.827, 0.0014], ["Te", 0.3146, 0.8266, 0.1331], ["Mo", 0.8158, 0.4944, 0.0681], ["Te", 0.4822, 0.1609, 0.0025], ["Te", 0.4808, 0.16, 0.1337], ["Mo", 0.9817, 0.8273, 0.0679], ["Te", 0.6488, 0.4941, 0.0026], ["Te", 0.6487, 0.4949, 0.1332], ["Mo", 0.9828, 0.3268, 0.0678], ["Te", 0.6492, 0.9961, 0.0036], ["Te", 0.644, 0.9893, 0.1317], ["O", 0.0766, 0.6076, 0.5458], ["Zr", 0.5044, 0.5393, 0.798], ["O", 0.752, 0.0863, 0.2249], ["Al", 0.7, 0.8941, 0.4481], ["Al", 0.9305, 0.4938, 0.577], ["Al", 0.9861, 0.1367, 0.4118], ["O", 0.6281, 0.1627, 0.2772], ["Zr", 0.3941, 0.3599, 0.6941], ["O", 0.5198, 0.149, 0.4014], ["Al", 0.2329, 0.6316, 0.5129], ["O", 0.0546, 0.6691, 0.7581], ["Zr", 0.1005, 0.8418, 0.3212], ["O", 0.1009, 0.4127, 0.7882], ["O", 0.658, 0.9192, 0.3313], ["O", 0.3893, 0.9992, 0.5631], ["O", 0.8519, 0.4283, 0.6995], ["Zr", 0.9868, 0.0274, 0.7906], ["O", 0.0969, 0.8538, 0.5727], ["O", 0.923, 0.073, 0.2703], ["Zr", 0.9974, 0.5175, 0.2934], ["O", 0.7842, 0.2388, 0.4275], ["O", 0.8663, 0.9718, 0.8444], ["O", 0.7078, 0.8578, 0.246], ["O", 0.4158, 0.343, 0.6126], ["O", 0.8191, 0.4739, 0.5273], ["O", 0.4967, 0.5364, 0.6649], ["O", 0.4794, 0.8933, 0.6916], ["Al", 0.2728, 0.783, 0.2713], ["O", 0.6614, 0.8552, 0.5083], ["Zr", 0.252, 0.0011, 0.7143], ["O", 0.3156, 0.1008, 0.4701], ["O", 0.2011, 0.2894, 0.7204], ["O", 0.3908, 0.7311, 0.3869], ["Zr", 0.995, 0.4891, 0.7486], ["O", 0.3594, 0.5078, 0.7421], ["O", 0.3425, 0.4303, 0.8274], ["O", 0.7847, 0.1664, 0.5817], ["O", 0.6218, 0.9701, 0.4218], ["Zr", 0.9727, 0.8616, 0.4256], ["O", 0.9647, 0.7361, 0.4861], ["O", 0.1587, 0.1906, 0.3103], ["Zr", 0.3781, 0.846, 0.6322], ["Al", 0.4295, 0.6542, 0.4318], ["Zr", 0.3943, 0.1503, 0.6082], ["O", 0.5827, 0.7044, 0.7374], ["O", 0.1911, 0.6127, 0.2674], ["Al", 0.5337, 0.5338, 0.6029], ["O", 0.7256, 0.1135, 0.6975], ["O", 0.0995, 0.4598, 0.6918], ["O", 0.8033, 0.6936, 0.4199], ["O", 0.9507, 0.1907, 0.3588], ["O", 0.0489, 0.2923, 0.4402], ["Zr", 0.8055, 0.8981, 0.3111], ["Zr", 0.944, 0.3583, 0.3971], ["Al", 0.7362, 0.7862, 0.7163], ["O", 0.7838, 0.7199, 0.6667], ["Al", 0.2013, 0.1422, 0.466], ["O", 0.6001, 0.7404, 0.4178], ["O", 0.224, 0.787, 0.4921], ["Al", 0.4479, 0.6282, 0.699], ["O", 0.3187, 0.6971, 0.5714], ["Al", 0.2279, 0.3738, 0.7797], ["O", 0.2992, 0.9603, 0.6488], ["Al", 0.0334, 0.2139, 0.302], ["Zr", 0.9691, 0.7658, 0.7413], ["O", 0.5624, 0.0751, 0.4924], ["O", 0.101, 0.9524, 0.7666], ["O", 0.5515, 0.1291, 0.6345], ["Zr", 0.053, 0.0194, 0.5601], ["O", 0.4311, 0.5263, 0.557], ["Al", 0.1957, 0.4126, 0.4668], ["Al", 0.3917, 0.0132, 0.3697], ["O", 0.2033, 0.4646, 0.5299], ["O", 0.614, 0.9538, 0.7931], ["O", 0.5436, 0.5067, 0.3817], ["Al", 0.9487, 0.2379, 0.5922], ["O", 0.5509, 0.2465, 0.5583], ["O", 0.11, 0.5244, 0.3548], ["Zr", 0.5933, 0.9879, 0.2721], ["O", 0.0478, 0.1873, 0.5644], ["O", 0.358, 0.2842, 0.3799], ["O", 0.9418, 0.514, 0.423], ["O", 0.338, 0.1718, 0.6825], ["O", 0.2134, 0.3898, 0.6285], ["O", 0.9693, 0.8983, 0.348], ["O", 0.8482, 0.4233, 0.7941], ["O", 0.183, 0.7114, 0.6413], ["Zr", 0.2059, 0.7138, 0.4052], ["O", 0.6208, 0.7127, 0.5985], ["O", 0.8006, 0.5928, 0.7337], ["O", 0.9428, 0.6198, 0.6194], ["Al", 0.6318, 0.1185, 0.4334], ["O", 0.0624, 0.9993, 0.4887], ["O", 0.2381, 0.7889, 0.3361], ["O", 0.8621, 0.9755, 0.4277], ["Zr", 0.7757, 0.5432, 0.6577], ["O", 0.8627, 0.3612, 0.3319], ["O", 0.12, 0.1106, 0.4086], ["O", 0.9754, 0.6552, 0.3116], ["O", 0.3321, 0.4917, 0.325], ["Al", 0.6675, 0.6595, 0.3845], ["Al", 0.5277, 0.8774, 0.3722], ["O", 0.0725, 0.366, 0.2817], ["O", 0.2677, 0.0334, 0.3475], ["O", 0.7654, 0.9127, 0.6746], ["Zr", 0.2702, 0.3442, 0.5639], ["O", 0.927, 0.0971, 0.7437], ["O", 0.6429, 0.4847, 0.822], ["O", 0.378, 0.9998, 0.7541], ["Zr", 0.5147, 0.7465, 0.5493], ["Al", 0.2054, 0.4996, 0.3068], ["O", 0.4848, 0.969, 0.3367], ["O", 0.003, 0.4037, 0.5956], ["Zr", 0.1894, 0.5526, 0.6192], ["O", 0.3381, 0.4877, 0.428], ["Al", 0.0842, 0.7504, 0.525], ["Zr", 0.6775, 0.8759, 0.8398], ["O", 0.238, 0.2886, 0.4903], ["O", 0.8915, 0.9122, 0.5882], ["O", 0.8526, 0.8388, 0.7612], ["O", 0.0659, 0.8427, 0.6812], ["Al", 0.2243, 0.1499, 0.3552], ["Zr", 0.6927, 0.4074, 0.7607], ["O", 0.6581, 0.4227, 0.4474], ["O", 0.1798, 0.565, 0.4516], ["O", 0.3617, 0.6626, 0.658], ["O", 0.6256, 0.2213, 0.7422], ["O", 0.8214, 0.421, 0.2509], ["O", 0.6374, 0.3655, 0.332], ["O", 0.4026, 0.6985, 0.4886], ["O", 0.7181, 0.724, 0.3278], ["O", 0.3496, 0.9072, 0.4194], ["Al", 0.3798, 0.4393, 0.373], ["Zr", 0.5492, 0.3346, 0.3917], ["O", 0.9636, 0.1997, 0.6553], ["O", 0.2393, 0.1415, 0.5749], ["O", 0.6004, 0.6933, 0.8394], ["O", 0.6269, 0.3801, 0.6814], ["O", 0.5016, 0.3957, 0.7527], ["O", 0.1361, 0.2118, 0.8128], ["Zr", 0.835, 0.5558, 0.4593], ["O", 0.7763, 0.3869, 0.6104], ["Al", 0.6795, 0.3966, 0.5638], ["Al", 0.8425, 0.0748, 0.6904], ["O", 0.5385, 0.9057, 0.5864], ["Zr", 0.6029, 0.09, 0.5661], ["O", 0.6666, 0.5179, 0.5926], ["Zr", 0.3652, 0.9814, 0.4885], ["Al", 0.1094, 0.323, 0.6797], ["O", 0.6081, 0.9034, 0.9003], ["Al", 0.0826, 0.7713, 0.6278], ["O", 0.4266, 0.8586, 0.2482], ["Al", 0.72, 0.3121, 0.2987], ["O", 0.09, 0.8047, 0.4007], ["Zr", 0.5539, 0.0231, 0.742], ["Zr", 0.7079, 0.2593, 0.6707], ["Al", 0.7659, 0.819, 0.6234], ["O", 0.1757, 0.8473, 0.257], ["H", 0.7918, 0.4571, 0.2269], ["H", 0.6448, 0.7697, 0.2465], ["H", 0.8626, 0.0805, 0.2472], ["H", 0.7691, 0.1718, 0.2257], ["H", 0.1826, 0.2272, 0.8428], ["H", 0.0577, 0.3734, 0.8181], ["H", 0.705, 0.534, 0.8461], ["H", 0.5718, 0.9566, 0.9023]]}, "structure_after_r2scan": {"lattice_angstrom": [[12.271, 0.0, 0.0], [-6.135, 10.627, 0.0], [0.0, 0.0, 27.441]], "sites_fractional": [["Mo", 0.1195, 0.5944, 0.0698], ["Te", 0.7866, 0.2593, 0.0055], ["Te", 0.7897, 0.2645, 0.135], ["Mo", 0.2897, 0.928, 0.0711], ["Te", 0.9546, 0.5941, 0.0034], ["Te", 0.956, 0.5956, 0.136], ["Mo", 0.1199, 0.0958, 0.0706], ["Te", 0.7879, 0.7614, 0.0046], ["Te", 0.7895, 0.7588, 0.1354], ["Mo", 0.2907, 0.4276, 0.0706], ["Te", 0.9538, 0.0932, 0.0044], ["Te", 0.9547, 0.094, 0.1376], ["Mo", 0.4488, 0.7544, 0.0709], ["Te", 0.1216, 0.4261, 0.0055], ["Te", 0.1215, 0.4274, 0.1353], ["Mo", 0.4527, 0.2576, 0.0711], ["Te", 0.1227, 0.929, 0.0055], ["Te", 0.1201, 0.9276, 0.1356], ["Mo", 0.6197, 0.5955, 0.0701], ["Te", 0.2882, 0.2601, 0.0051], ["Te", 0.2871, 0.2601, 0.1367], ["Mo", 0.7917, 0.9279, 0.0714], ["Te", 0.4533, 0.5933, 0.004], ["Te", 0.4542, 0.5929, 0.1372], ["Mo", 0.6192, 0.0956, 0.0722], ["Te", 0.2873, 0.761, 0.0047], ["Te", 0.2846, 0.7584, 0.1362], ["Mo", 0.7905, 0.4302, 0.0699], ["Te", 0.455, 0.0935, 0.0053], ["Te", 0.453, 0.0932, 0.1382], ["Mo", 0.9544, 0.7588, 0.0696], ["Te", 0.6196, 0.4266, 0.0056], ["Te", 0.6216, 0.4283, 0.1352], ["Mo", 0.9537, 0.2578, 0.0705], ["Te", 0.6202, 0.9265, 0.0093], ["Te", 0.6182, 0.9226, 0.1355], ["O", 0.0836, 0.6232, 0.5463], ["Zr", 0.515, 0.5592, 0.7976], ["O", 0.742, 0.0814, 0.2275], ["Al", 0.7039, 0.9095, 0.4471], ["Al", 0.9375, 0.5085, 0.577], ["Al", 0.9899, 0.1525, 0.4126], ["O", 0.6217, 0.1876, 0.2763], ["Zr", 0.4076, 0.3763, 0.6935], ["O", 0.5188, 0.1586, 0.4025], ["Al", 0.2388, 0.6502, 0.5124], ["O", 0.063, 0.6817, 0.7581], ["Zr", 0.0984, 0.8521, 0.3209], ["O", 0.1115, 0.4286, 0.7878], ["O", 0.6492, 0.9208, 0.32], ["O", 0.3969, 0.0144, 0.5621], ["O", 0.8581, 0.4455, 0.6989], ["Zr", 0.9976, 0.045, 0.7896], ["O", 0.101, 0.8682, 0.5736], ["O", 0.9236, 0.0886, 0.2737], ["Zr", 0.9983, 0.5271, 0.29], ["O", 0.7859, 0.2544, 0.4262], ["O", 0.8775, 0.9901, 0.8428], ["O", 0.7587, 0.8433, 0.2394], ["O", 0.4249, 0.359, 0.6103], ["O", 0.8291, 0.4888, 0.5269], ["O", 0.5049, 0.5514, 0.663], ["O", 0.488, 0.9099, 0.6894], ["Al", 0.2674, 0.7951, 0.269], ["O", 0.6655, 0.875, 0.5076], ["Zr", 0.2607, 0.0177, 0.7137], ["O", 0.3236, 0.1186, 0.4697], ["O", 0.2118, 0.3045, 0.7191], ["O", 0.3947, 0.7457, 0.3852], ["Zr", 0.0029, 0.5021, 0.7482], ["O", 0.3693, 0.522, 0.7406], ["O", 0.3529, 0.449, 0.8262], ["O", 0.7924, 0.1806, 0.5789], ["O", 0.6302, 0.9842, 0.4162], ["Zr", 0.9761, 0.875, 0.4255], ["O", 0.9702, 0.7504, 0.4866], ["O", 0.1626, 0.2083, 0.3109], ["Zr", 0.3837, 0.861, 0.631], ["Al", 0.4303, 0.6693, 0.4311], ["Zr", 0.4023, 0.1655, 0.6066], ["O", 0.5913, 0.7163, 0.736], ["O", 0.1926, 0.6259, 0.2672], ["Al", 0.5403, 0.5474, 0.6008], ["O", 0.7359, 0.1328, 0.6952], ["O", 0.1051, 0.4708, 0.6911], ["O", 0.806, 0.7079, 0.4221], ["O", 0.9576, 0.2115, 0.3604], ["O", 0.0513, 0.3079, 0.4415], ["Zr", 0.8064, 0.9008, 0.3067], ["Zr", 0.9475, 0.3731, 0.3962], ["Al", 0.7452, 0.8024, 0.7156], ["O", 0.7885, 0.7353, 0.6649], ["Al", 0.2074, 0.1573, 0.465], ["O", 0.6019, 0.7538, 0.419], ["O", 0.2309, 0.8042, 0.4948], ["Al", 0.4564, 0.6426, 0.6976], ["O", 0.3255, 0.7121, 0.5711], ["Al", 0.2384, 0.3896, 0.7785], ["O", 0.3044, 0.9748, 0.6476], ["Al", 0.0361, 0.23, 0.303], ["Zr", 0.9802, 0.7812, 0.743], ["O", 0.5685, 0.0828, 0.4905], ["O", 0.1115, 0.9676, 0.7665], ["O", 0.5598, 0.1449, 0.6333], ["Zr", 0.0597, 0.0345, 0.5596], ["O", 0.4375, 0.5412, 0.5552], ["Al", 0.1988, 0.429, 0.467], ["Al", 0.3892, 0.0231, 0.3702], ["O", 0.2097, 0.4813, 0.5299], ["O", 0.6356, 0.9672, 0.7838], ["O", 0.5447, 0.5177, 0.3857], ["Al", 0.956, 0.2525, 0.5907], ["O", 0.5597, 0.2597, 0.5565], ["O", 0.1158, 0.5406, 0.3551], ["Zr", 0.5809, 0.0127, 0.2709], ["O", 0.0566, 0.2039, 0.5629], ["O", 0.3602, 0.2963, 0.3806], ["O", 0.9477, 0.5308, 0.4221], ["O", 0.3487, 0.1883, 0.6809], ["O", 0.2206, 0.4047, 0.6274], ["O", 0.9698, 0.9087, 0.3481], ["O", 0.8559, 0.437, 0.793], ["O", 0.1896, 0.7255, 0.6412], ["Zr", 0.2038, 0.7224, 0.4019], ["O", 0.6273, 0.7273, 0.5965], ["O", 0.8096, 0.6109, 0.7324], ["O", 0.9495, 0.6346, 0.6192], ["Al", 0.6352, 0.1291, 0.431], ["O", 0.0707, 0.0134, 0.4883], ["O", 0.2426, 0.8061, 0.3346], ["O", 0.8675, 0.9917, 0.429], ["Zr", 0.7821, 0.5605, 0.6566], ["O", 0.8665, 0.3744, 0.3306], ["O", 0.1227, 0.1251, 0.4084], ["O", 0.9811, 0.6636, 0.314], ["O", 0.3355, 0.5048, 0.3254], ["Al", 0.6684, 0.6705, 0.3878], ["Al", 0.5341, 0.887, 0.3671], ["O", 0.075, 0.3822, 0.2829], ["O", 0.2666, 0.0448, 0.3474], ["O", 0.7718, 0.9285, 0.6739], ["Zr", 0.2774, 0.3592, 0.5628], ["O", 0.9383, 0.1142, 0.7418], ["O", 0.6553, 0.5061, 0.821], ["O", 0.387, 0.015, 0.7523], ["Zr", 0.5201, 0.7615, 0.5483], ["Al", 0.2098, 0.5156, 0.3071], ["O", 0.4879, 0.9851, 0.338], ["O", 0.0092, 0.4178, 0.5951], ["Zr", 0.1973, 0.5666, 0.6183], ["O", 0.3398, 0.5023, 0.4278], ["Al", 0.0895, 0.7659, 0.5257], ["Zr", 0.6884, 0.8978, 0.8382], ["O", 0.2432, 0.3036, 0.4895], ["O", 0.8974, 0.9305, 0.5876], ["O", 0.8629, 0.8556, 0.7598], ["O", 0.0729, 0.8563, 0.6819], ["Al", 0.2268, 0.1636, 0.3548], ["Zr", 0.7025, 0.4252, 0.7603], ["O", 0.6609, 0.4362, 0.4518], ["O", 0.1848, 0.5813, 0.4517], ["O", 0.3687, 0.6766, 0.6571], ["O", 0.6334, 0.2381, 0.7407], ["O", 0.8191, 0.4398, 0.2518], ["O", 0.6474, 0.3854, 0.3388], ["O", 0.4072, 0.7161, 0.4879], ["O", 0.7157, 0.7338, 0.3317], ["O", 0.345, 0.9167, 0.4193], ["Al", 0.3824, 0.4515, 0.3735], ["Zr", 0.551, 0.3468, 0.3963], ["O", 0.9726, 0.2131, 0.6535], ["O", 0.2459, 0.1561, 0.5744], ["O", 0.6056, 0.7133, 0.8387], ["O", 0.6324, 0.3977, 0.6804], ["O", 0.5112, 0.4118, 0.7527], ["O", 0.1494, 0.2283, 0.8111], ["Zr", 0.8407, 0.5708, 0.4594], ["O", 0.7824, 0.4026, 0.6096], ["Al", 0.6869, 0.411, 0.5617], ["Al", 0.8507, 0.0908, 0.6894], ["O", 0.5446, 0.9203, 0.5858], ["Zr", 0.6105, 0.1034, 0.5644], ["O", 0.674, 0.5329, 0.5905], ["Zr", 0.371, 0.9959, 0.4871], ["Al", 0.118, 0.3358, 0.6788], ["O", 0.6186, 0.9494, 0.8894], ["Al", 0.0895, 0.7858, 0.6285], ["O", 0.419, 0.8806, 0.2459], ["Al", 0.7217, 0.3334, 0.2998], ["O", 0.0906, 0.8151, 0.4006], ["Zr", 0.5648, 0.0393, 0.7396], ["Zr", 0.7143, 0.2769, 0.6698], ["Al", 0.771, 0.8353, 0.6222], ["O", 0.1666, 0.8555, 0.2563], ["H", 0.7903, 0.4706, 0.2253], ["H", 0.683, 0.7623, 0.2368], ["H", 0.8606, 0.09, 0.2506], ["H", 0.7708, 0.1692, 0.2214], ["H", 0.194, 0.243, 0.8416], ["H", 0.0753, 0.3968, 0.8195], ["H", 0.711, 0.5486, 0.8478], ["H", 0.594, 0.9567, 0.9217]]}, "definitions": "The barrier for holes is the channel's valence edge less the insulator's, and that for electrons is the insulator's conduction edge less the channel's. By our own rule, the glass's valence edge passes over one filled level for every 20 anions, which in oxides usually puts it 0.2 to 0.7 eV under the highest, and with nitrogen can put it further. Its conduction edge passes over up to as many empty levels that are spread over fewer than ten atoms.", "run_times": ["r²SCAN and HSE06 on the channel in our DFT code, 2 runs (3 to 12 atoms): 17 to 235 s each on 16 vCPUs (AMD EPYC, Intel Xeon).", "melt, quench and vibrations of the glass with PET-MAD, 6 runs (110 atoms): 1,083 to 4,447 s each on 4 vCPUs (AMD EPYC, Intel Xeon).", "r²SCAN relaxation of the glass in our DFT code, 6 runs (110 atoms): 102 to 348 s each on 16 vCPUs (AMD EPYC, Intel Xeon).", "levels of the glass in our DFT code, once with HSE06 and twice with dielectric-dependent PBE0, 6 runs (110 atoms): 188 to 1,112 s each on 16 vCPUs (AMD EPYC, Intel Xeon).", "melt and quench of the film with PET-MAD, 16 runs (166 atoms): 1,392 to 5,990 s each on 4 vCPUs (AMD EPYC, Intel Xeon).", "relaxation of the sheet on the film with PET-MAD and D3, 16 runs (202 atoms): 452 to 1,607 s each on 4 vCPUs (AMD EPYC).", "r²SCAN+rVV10 relaxation of the stack in our DFT code, 16 runs (202 atoms): 108 to 509 s each on 16 vCPUs (AMD EPYC, Intel Xeon)."]}